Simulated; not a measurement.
{"formula": "RbNaOsCl6", "space_group": "C2", "property": "magnetic ordering temperature, exchange couplings and magnons", "method": {"name": "r²SCAN+rVV10 fit to collinear orders' energies, with a classical Monte Carlo", "program": "The DFT code and UppASD 6.0.2", "known_error": "On insulators in our tests, it came within a quarter of the measured ordering temperature for 8 of 17, and was mostly too high."}, "notes": ["These values belong to the calculated collinear order, which may well not be the real one, and another order would have others.", "The couplings are from the energies of collinear orders, with the relaxed crystal held. 10 runs were made, in cells of up to 36 atoms. The k-meshes have 18 to 36 points.", "The model leaves out anisotropy, which can hold a collinear order against a small gain.", "The Curie–Weiss temperature is much rougher than an ordering temperature, and can have the wrong sign where couplings compete.", "A coupling's neighbours are the number of such pairs that an atom of its first site has, on average.", "With the same couplings, quantum spins S would have mean-field and Curie–Weiss temperatures (S + 1)/S times as large as these classical ones.", "The values leave out spin–orbit coupling.", "The remaining notes are on the crystal's structure and ground state.", "Without a U, the gap in r²SCAN+rVV10 of a compound with moments on an open d shell can be several times too narrow.", "The magnetic orders were compared without spin–orbit coupling, which is strong on Os, and can change which is lowest.", "r²SCAN+rVV10 can choose the wrong magnetic order, or give one to a crystal that really has none."], "caution": "Some of these results are doubtful; see the notes after them.", "values": {"neel_temperature_K": null, "mean_field_temperature_K": null, "curie_weiss_temperature_K": -13, "model_keeps_the_order": false, "magnon_bandwidth_meV": null, "mean_spins_with_what_they_induce_μB": {"Os": 2.0}, "chief_couplings": [{"pair": "Os–Os", "distance_Å": 6.6, "neighbours": 4, "spins": "opposed", "J_meV": -0.95}, {"pair": "Os–Os", "distance_Å": 6.88, "neighbours": 2, "spins": "opposed", "J_meV": 0.29}, {"pair": "Os–Os", "distance_Å": 6.92, "neighbours": 2, "spins": "parallel", "J_meV": -0.1}]}, "structure": {"cell": {"a": 6.918, "b": 11.239, "c": 6.883, "beta": 91.54}, "sites": [["Rb", "2a", 0, 0, 0], ["Na", "2b", 0, 0.6831, 0.5], ["Os", "2b", 0, 0.3348, 0.5], ["Cl", "4c", 0.146, 0.484, 0.6888], ["Cl", "4c", 0.1576, 0.1915, 0.692], ["Cl", "4c", 0.2401, 0.8289, 0.7137]], "relaxed_in": "r²SCAN+rVV10", "starting_structure": "a calculated one from the Alexandria database"}, "ground_state": {"method": "r²SCAN+rVV10", "program": "dft", "energy_above_hull_meV_per_atom": 75, "magnetic_order": "antiferromagnetic"}, "notes_on_the_results": {"notes": ["They are fitted to E = −Σ J e·e over pairs of unit vectors, so a positive J favours parallel spins. There are 3 couplings, out to 6.9 Å, which take in those of longer bonds. The fit misses the energies by 0.01 meV per spin, where those energies span 4.4 meV per spin. One of the orders lies 0.57 meV per spin below the calculated order.", "All of one atom's couplings add up to: Os +3.02 meV. In such a sum each counts as positive where it favours this order. In the model, parallel spins lie 3.2 meV per spin above this order, with the structure held.", "Cooled in UppASD, the model ends in another collinear order, 0.58 meV per spin below this order. That gain is 27.6% of the cooled state's energy. In that state the Os–Os pairs at 6.88 Å that are opposed in this order have a mean cosine of +1.00.", "In a classical Monte Carlo (UppASD) the cooled state orders at 11 K, against 16 K in mean field. Since that state isn't the collinear order that was calculated, neither of its temperatures is given as a value.", "The remaining notes are on the crystal's structure and ground state.", "The crystal's relaxation began in space group P312 with 9 atoms in the primitive cell, and didn't keep that symmetry.", "By the formula's charges, its Os has four 5d electrons, and in an octahedron spin–orbit coupling usually leaves such an ion with no moment (J = 0). So the real crystal may well have no moments on Os, and no order of them. In our tests K₂OsBr₆ and Ba₂YIrO₆ kept their moments even with the coupling, though both are really non-magnetic (Warzanowski et al., doi:10.1103/PhysRevB.108.125120, 2023; and Hammerath et al., arXiv:1707.06027, 2017)."]}, "run_times": {"this_property": ["r²SCAN+rVV10 single point, 10 runs (spin-polarised): from 15 s (18 atoms, 36 k-points) to 89 s (36 atoms, 3×3×3 k-mesh) on 16 vCPUs (Intel Xeon), summing to 8.3 min.", "UppASD, classical Heisenberg Monte Carlo temperature scan with the model's ground state (2 spins and 8 couplings per cell, supercells of some thousands of spins): 25 s on 16 vCPUs (AMD EPYC).", "Together these used 2.3 vCPU-hours."]}}